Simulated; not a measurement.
{"formula": "K2PbIn2O6", "space_group": "C2/m", "property": "orbital make-up of the electronic states", "method": {"name": "r²SCAN, with Löwdin's projections of the states", "program": "our DFT code", "known_error": "In our tests on 61 crystals, our DFT code and VASP agreed within 0.05 eV on a centre and 1 point on a share nine times in ten, but another choice of orbitals often changes a share by 10 to 60% of itself, and typically moves a centre by 0.1 eV, or by 0.3 for an early metal's d and 0.7 for a metal's p."}, "notes": ["Our DFT code projects the states on free atoms' orbitals, made orthogonal by Löwdin's method, and our own script averages over energy, so counts and shares are approximate.", "A shell's centre is the mean energy of the middle 80% of its filled states, over all its element's atoms, and its marks are the means around their 10% and 90% points. Its count includes its share of the bonds, so a formally empty shell has one too.", "What a shell has below the lowest energy that is counted, as in the 2s bands of N, O and F, is left out, so its count can be short.", "Energies are from the valence-band top, and states are counted down to −12 eV, or −17 for K 3p, Pb 6s and In 5s. A shell may have gaps between its marks, so its centre is a mean and needn't be a level. Weight in a distant band can pull a mark far out, and the centre too.", "The shares of the highest filled and the lowest empty state are means over any states that are degenerate with them. Those within 0.3 eV can differ, since a flatter band nearby can outweigh that state.", "These states are calculated without spin–orbit coupling, which would split In 5p and Pb 6p.", "The remaining notes are on the crystal's structure and ground state.", "The gap of an oxide of Zn, Cd, In or tetravalent Sn in r²SCAN is often half the real one."], "caution": "Some of these results are doubtful; see the notes after them.", "values": {"filled_shells": {"K 3p": {"electrons_per_atom": 6.0, "centre_eV": -11.8, "lower_mark_eV": -12.2, "upper_mark_eV": -11.6}, "Pb 6s": {"electrons_per_atom": 1.0, "centre_eV": -6.29, "lower_mark_eV": -6.4, "upper_mark_eV": -6.2}, "Pb 6p": {"electrons_per_atom": 0.9, "centre_eV": -2.66, "lower_mark_eV": -3.5, "upper_mark_eV": -1.4}, "In 5s": {"electrons_per_atom": 0.6, "centre_eV": -4.0, "lower_mark_eV": -4.5, "upper_mark_eV": -3.4}, "In 5p": {"electrons_per_atom": 0.7, "centre_eV": -2.29, "lower_mark_eV": -3.5, "upper_mark_eV": -1.1}, "O 2p": {"electrons_per_atom": 5.0, "centre_eV": -1.4, "lower_mark_eV": -3.8, "upper_mark_eV": -0.2}}, "shares_within_0.3_eV_of_the_valence_band_top_percent": {"O 2p": 95, "the rest": 4}, "shares_within_0.3_eV_of_the_conduction_band_bottom_percent": {"O 2p": 32, "Pb 6s": 14, "In 5s": 9, "the rest": 44}, "shares_of_the_highest_filled_state_percent": {"O 2p": 96, "the rest": 4}, "shares_of_the_lowest_empty_state_percent": {"O 2p": 28, "Pb 6s": 13, "In 5s": 9, "the rest": 50}}, "structure": {"cell": {"a": 5.709, "b": 9.872, "c": 6.564, "beta": 107.15}, "sites": [["K", "4g", 0, 0.169, 0], ["Pb", "2c", 0, 0, 0.5], ["In", "4h", 0, 0.3347, 0.5], ["O", "4i", 0.2693, 0, 0.3219], ["O", "8j", 0.225, 0.1687, 0.6788]], "relaxed_in": "r²SCAN", "starting_structure": "a calculated one from the Alexandria database"}, "ground_state": {"method": "r²SCAN", "program": "our DFT code", "energy_above_hull_meV_per_atom": 0, "magnetic_order": "none"}, "notes_on_the_results": {"notes": ["The highest energy at which K 3p holds most of the states is −11.52 eV, with no empty range between that and the next filled states.", "The rest of the states lies in shells that aren't named, such as most elements' outer s, or in no orbital, as between the atoms. At the conduction-band bottom it is so large that the named shells are a poor description. Most metals' empty p shells aren't projected on, so their neighbours' counts and shares take in part of that weight."]}, "run_times": {"this_property": ["Our DFT code, r²SCAN single point with density of states (11 atoms, 144 k-points, 1,296-point k-mesh for the density of states): 19 s on 16 vCPUs (AMD EPYC)."]}}